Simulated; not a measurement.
{"material": "amorphous SiO₂/largely crystalline HfO₂ with an oxide layer of 50% Ra and 50% Yb", "family": "dipole layers between amorphous silica and largely crystalline hafnia", "design": {"dopant": "Yb", "codopant": "Ra", "share": 50}, "added_cations_1e14_per_cm2": {"Ra": 3.63, "Yb": 3.63}, "method": "Learned potentials made this structure. NEP89 quenched the two films, and PET-MAD relaxed them, and then, with every mass set to 25 u, melted the middle of the stack at 5000 K, held it at 3200 K for 4.5 ps, cooled it to 1400 K in 9 ps and then to 100 K, and relaxed it. r²SCAN in VASP at 420 eV (PAW, Γ point, dipole correction) then relaxed it for up to 12 steps, towards 0.12 eV/Å. Atoms tagged 0 stayed where the potentials put them, and those tagged 2 moved as one body. A threshold shift is the vacuum step of a blank, which is the same stack with a layer of HfO₂, less this stack's. The learned potential is poor for open 4f shells, so it melted Lu in place of Yb, and only the DFT relaxation tells the two apart. There Yb is trivalent, with its 4f electrons held in the core, so their levels are left out of the gap. Our DFT code has no PAW file of Eu, Gd or Yb with 4f in the core, so VASP calculated these cells. The undoped ones are our DFT code's.", "check_against_measurements": "This method missed its check: for six elements, differences between mean shifts were 0.32 V off, where 0.25 was allowed and predicting no change gives 0.44. That supports a large change's direction, and not its size. The other quantities are unchecked. No measured shift was compared for Ra. No measured shift was compared for Yb.", "limits": "There is no silicon channel, gate metal or fixed charge, and the layer was put at the interface by hand. The potentials have no explicit long-range electrostatics. PET-MAD's energies favour large dipoles more than r²SCAN's do, so it probably exaggerates differences between layers. The slab's free faces can set its gap. The melt's height is fixed by an assumed volume for each oxide, which the added thickness mostly repeats.", "note": "This is one small glass. Its step scatters from glass to glass by 0.6 to 1.2 V, depending on the layer, so only the mean of many is a prediction. A state's shares are of its weight inside VASP's PAW spheres, and another division would give other shares.", "zero_of_the_shifts": "The blank only adds HfO₂ to HfO₂, which should shift nothing, yet its vacuum step lies 0.26 ± 0.05 V from that of the stack with no layer, for an unknown cause. So the zero of these shifts is unsure by about that much, and those from the blank were mostly more negative than the measured ones.", "threshold_shift_of_all_cells_V": {"mean": -0.791, "standard_error": 0.085, "cells": 128, "mean_from_the_stack_with_no_layer": -0.526}, "r2SCAN": {"vacuum_step_hafnia_less_silica_eV": -0.552, "slab_gap_eV": 3.849, "highest_filled_state_shares": {"Si": 0.0, "O": 0.91, "Hf": 0.07, "Yb": 0.01, "Ra": 0.01}, "lowest_empty_state_shares": {"Si": 0.19, "O": 0.29, "Hf": 0.29, "Yb": 0.19, "Ra": 0.04}, "threshold_shift_V": -1.361, "largest_force_left_eV_per_angstrom": 0.164, "dopants": {"Ra": {"effective_coordination_number": 6.68, "oxygen_bond_angstrom": 2.843, "share_of_its_oxygens_on_Si": 0.46, "share_of_its_oxygens_on_Hf": 0.58}, "Yb": {"effective_coordination_number": 4.66, "oxygen_bond_angstrom": 2.152, "share_of_its_oxygens_on_Si": 0.42, "share_of_its_oxygens_on_Hf": 0.68}}, "Si_O_Si_bridges": 41, "oxygens_on_one_Si": 14, "O_O_bonds": 0}, "structure_from_the_learned_potentials": {"cell_angstrom": [10.5, 10.5, 29.0], "elements": "Si Si O O O O Si Si O Si Si Si O O Si O O O O O Si Si Si O Si Si O O Si Si O Si O O O O O Si Si O O O O O O O O O O O Si O Si O O O Si O O O Si O O O O O O O O Si Si O O O O O O O O Hf Hf O Hf Hf O O Hf O O Hf Hf O O O Hf O O O O O O O Hf O O Hf Hf Hf Hf O O Hf Hf O O O Hf Hf O O O O O O Hf O O Hf Hf O O O O Hf O O Hf O O O Hf O Hf O Yb O O Yb Ra O O O Yb O Ra O Ra O O Ra Yb O", "tags": "010100010111011111010101011000001110111100011011101101011010000110011010122222112222222112211212121211111112222112212221112122121212211111221111111111111111111111", "positions_angstrom": [[0.085, 1.847, 6.083], [0.977, 8.036, 9.016], [5.733, 1.923, 8.745], [1.711, 3.427, 11.46], [9.48, 2.924, 5.452], [9.494, 8.159, 6.023], [8.336, 3.964, 6.078], [1.93, 5.47, 15.431], [6.788, 7.422, 5.793], [2.445, 2.14, 10.7], [6.803, 1.292, 9.787], [7.122, 9.153, 11.095], [6.843, 3.628, 5.504], [1.225, 8.757, 10.402], [4.821, 7.256, 11.0], [2.942, 1.269, 12.066], [5.789, 6.002, 10.903], [9.544, 8.236, 13.819], [8.656, 5.58, 5.974], [7.593, 6.214, 12.938], [0.212, 9.227, 6.374], [0.398, 4.387, 11.074], [4.4, 2.756, 8.35], [9.924, 4.263, 12.392], [8.275, 7.118, 6.455], [8.73, 6.998, 9.521], [5.708, 8.476, 11.658], [4.267, 8.167, 5.011], [3.259, 9.254, 5.762], [3.869, 7.798, 8.13], [1.657, 8.867, 5.65], [5.261, 3.991, 5.765], [8.342, 2.181, 12.965], [8.286, 5.667, 10.336], [2.145, 1.211, 17.692], [4.216, 2.88, 5.14], [7.621, 9.769, 12.503], [9.564, 3.086, 13.528], [7.19, 5.509, 11.564], [3.543, 2.89, 9.745], [1.594, 2.156, 5.534], [10.28, 0.24, 5.887], [2.362, 7.375, 8.558], [4.618, 7.887, 9.535], [1.616, 3.845, 15.52], [8.092, 7.309, 8.075], [8.324, 1.76, 9.397], [1.424, 1.043, 10.16], [6.331, 1.597, 11.316], [3.715, 9.208, 7.332], [6.808, 2.556, 12.554], [8.262, 8.177, 10.531], [5.203, 6.975, 5.69], [6.887, 3.968, 11.814], [8.313, 3.641, 7.659], [0.308, 2.13, 13.834], [8.986, 9.707, 13.457], [0.012, 2.103, 7.684], [10.312, 6.927, 9.208], [4.516, 6.73, 7.13], [3.172, 1.799, 5.811], [5.078, 5.465, 5.065], [3.427, 1.845, 7.422], [3.518, 6.805, 11.857], [10.199, 3.731, 9.726], [3.462, 0.288, 5.254], [4.916, 3.97, 7.377], [8.658, 10.471, 14.83], [6.79, 10.164, 9.867], [9.313, 2.744, 8.552], [1.972, 6.837, 12.437], [0.502, 9.185, 7.992], [10.126, 10.375, 12.482], [4.411, 4.34, 22.176], [1.934, 2.585, 23.934], [4.744, 6.09, 23.987], [9.993, 2.583, 23.988], [1.935, 6.087, 23.934], [5.023, 3.275, 17.377], [9.645, 6.029, 17.816], [3.301, 9.587, 22.46], [7.183, 9.588, 23.932], [5.888, 7.836, 23.562], [0.637, 4.332, 23.563], [4.411, 0.838, 22.177], [1.883, 7.838, 21.975], [0.636, 7.834, 23.562], [5.384, 10.389, 16.334], [0.495, 10.244, 19.557], [0.639, 0.833, 23.563], [8.552, 9.586, 22.46], [10.469, 4.205, 18.259], [7.482, 0.847, 18.593], [9.663, 0.834, 22.176], [1.34, 10.142, 11.701], [7.134, 7.833, 21.975], [3.066, 1.232, 14.975], [1.934, 9.585, 23.934], [9.596, 7.918, 18.757], [7.185, 6.089, 23.935], [0.784, 6.208, 19.528], [2.81, 9.491, 20.407], [7.382, 4.351, 19.797], [4.422, 7.613, 17.593], [8.041, 4.744, 17.953], [1.011, 8.299, 19.904], [1.398, 4.313, 19.919], [3.3, 6.089, 22.461], [5.886, 0.836, 23.563], [4.743, 9.586, 23.987], [7.181, 2.585, 23.932], [5.38, 9.199, 17.969], [9.441, 1.06, 19.417], [9.994, 6.084, 23.985], [1.883, 4.336, 21.977], [1.626, 5.948, 13.848], [8.55, 2.583, 22.462], [8.551, 6.084, 22.46], [4.741, 2.59, 23.989], [8.57, 9.783, 20.395], [0.706, 2.289, 19.652], [1.839, 8.311, 18.189], [9.661, 4.332, 22.177], [5.885, 2.83, 20.07], [3.301, 2.588, 22.46], [7.133, 0.836, 21.976], [8.531, 2.626, 20.357], [5.886, 4.338, 23.564], [0.931, 2.8, 17.29], [7.131, 4.338, 21.978], [8.316, 6.119, 20.318], [1.884, 0.838, 21.976], [9.662, 7.835, 22.173], [7.73, 8.068, 19.748], [0.927, 6.21, 16.492], [5.754, 5.341, 19.218], [6.2, 0.828, 20.052], [3.144, 2.643, 20.371], [4.412, 7.838, 22.174], [9.993, 9.584, 23.987], [2.323, 0.815, 19.726], [3.188, 5.495, 20.065], [4.395, 3.901, 19.204], [7.057, 8.118, 17.881], [4.073, 1.493, 16.83], [9.085, 3.989, 14.776], [4.464, 0.598, 18.877], [2.266, 2.633, 13.778], [0.159, 9.405, 16.298], [5.856, 2.319, 13.813], [8.833, 6.586, 16.097], [1.826, 8.409, 12.856], [2.752, 6.452, 17.988], [1.048, 5.924, 11.363], [6.134, 5.888, 16.397], [2.482, 3.997, 18.186], [7.619, 2.008, 16.135], [5.98, 9.274, 19.94], [3.403, 5.784, 15.916], [4.941, 10.332, 13.695], [9.322, 6.167, 14.113], [9.895, 1.452, 17.43]]}, "structure_after_r2SCAN": {"cell_angstrom": [10.5, 10.5, 29.0], "elements": "Si Si O O O O Si Si O Si Si Si O O Si O O O O O Si Si Si O Si Si O O Si Si O Si O O O O O Si Si O O O O O O O O O O O Si O Si O O O Si O O O Si O O O O O O O O Si Si O O O O O O O O Hf Hf O Hf Hf O O Hf O O Hf Hf O O O Hf O O O O O O O Hf O O Hf Hf Hf Hf O O Hf Hf O O O Hf Hf O O O O O O Hf O O Hf Hf O O O O Hf O O Hf O O O Hf O Hf O Yb O O Yb Ra O O O Yb O Ra O Ra O O Ra Yb O", "tags": "010100010111011111010101011000001110111100011011101101011010000110011010122222112222222112211212121211111112222112212221112122121212211111221111111111111111111111", "positions_angstrom": [[0.085, 1.847, 6.083], [0.971, 8.031, 9.009], [5.733, 1.923, 8.745], [1.742, 3.513, 11.348], [9.48, 2.924, 5.452], [9.494, 8.159, 6.023], [8.336, 3.964, 6.078], [2.21, 5.748, 15.264], [6.788, 7.422, 5.793], [2.478, 2.211, 10.634], [6.817, 1.317, 9.794], [7.192, 9.205, 11.062], [6.843, 3.628, 5.504], [1.136, 8.771, 10.388], [4.923, 7.309, 10.955], [2.994, 1.365, 11.98], [5.924, 6.092, 10.838], [9.753, 8.358, 13.466], [8.656, 5.58, 5.974], [7.707, 6.292, 12.928], [0.212, 9.227, 6.374], [0.454, 4.49, 10.964], [4.4, 2.756, 8.35], [9.977, 4.397, 12.265], [8.275, 7.118, 6.455], [8.762, 7.004, 9.505], [5.781, 8.533, 11.633], [4.267, 8.167, 5.011], [3.259, 9.254, 5.762], [3.869, 7.798, 8.13], [1.657, 8.867, 5.65], [5.261, 3.991, 5.765], [8.424, 2.351, 12.998], [8.368, 5.677, 10.336], [2.562, 1.674, 17.547], [4.216, 2.88, 5.14], [7.733, 9.886, 12.415], [9.692, 3.268, 13.458], [7.277, 5.563, 11.575], [3.578, 2.993, 9.716], [1.594, 2.156, 5.534], [10.28, 0.24, 5.887], [2.362, 7.375, 8.558], [4.659, 7.941, 9.5], [1.932, 4.117, 15.384], [8.092, 7.309, 8.075], [8.339, 1.772, 9.396], [1.528, 1.085, 10.028], [6.418, 1.652, 11.328], [3.715, 9.208, 7.332], [6.869, 2.628, 12.567], [8.312, 8.212, 10.482], [5.203, 6.975, 5.69], [6.88, 4.045, 11.83], [8.313, 3.641, 7.659], [0.473, 2.357, 13.746], [9.148, 9.843, 13.3], [0.012, 2.103, 7.684], [10.329, 6.895, 9.126], [4.516, 6.73, 7.13], [3.172, 1.799, 5.811], [5.078, 5.465, 5.065], [3.427, 1.845, 7.422], [3.614, 6.793, 11.75], [10.226, 3.772, 9.652], [3.462, 0.288, 5.254], [4.916, 3.97, 7.377], [8.886, 10.539, 14.706], [6.806, 10.194, 9.829], [9.313, 2.744, 8.552], [2.074, 6.975, 12.294], [0.502, 9.185, 7.992], [10.246, 10.61, 12.333], [4.867, 4.81, 21.947], [2.391, 3.055, 23.705], [5.2, 6.56, 23.759], [10.45, 3.052, 23.76], [2.391, 6.557, 23.706], [5.374, 3.676, 17.159], [10.024, 6.435, 17.68], [3.757, 10.057, 22.232], [7.64, 10.058, 23.704], [6.345, 8.306, 23.334], [1.093, 4.802, 23.335], [4.867, 1.308, 21.948], [2.34, 8.307, 21.746], [1.092, 8.303, 23.334], [5.724, 10.722, 16.218], [0.936, 10.688, 19.384], [1.096, 1.303, 23.335], [9.008, 10.056, 22.232], [10.867, 4.645, 18.151], [7.897, 1.284, 18.507], [10.12, 1.304, 21.947], [1.432, 10.229, 11.587], [7.59, 8.303, 21.747], [3.219, 1.416, 14.879], [2.391, 10.055, 23.705], [10.014, 8.372, 18.543], [7.641, 6.558, 23.706], [1.192, 6.674, 19.378], [3.278, 9.944, 20.194], [7.784, 4.794, 19.589], [4.814, 7.997, 17.273], [8.455, 5.15, 17.778], [1.444, 8.748, 19.686], [1.82, 4.794, 19.721], [3.756, 6.559, 22.232], [6.342, 1.306, 23.334], [5.199, 10.056, 23.759], [7.638, 3.055, 23.704], [5.725, 9.558, 17.832], [9.856, 1.492, 19.264], [10.45, 6.554, 23.757], [2.34, 4.806, 21.749], [1.682, 6.151, 13.713], [9.006, 3.053, 22.233], [9.007, 6.554, 22.232], [5.197, 3.059, 23.76], [9.042, 10.202, 20.201], [1.143, 2.736, 19.447], [2.272, 8.723, 17.986], [10.117, 4.802, 21.948], [6.305, 3.282, 19.862], [3.757, 3.058, 22.232], [7.59, 1.305, 21.748], [8.994, 3.113, 20.16], [6.342, 4.807, 23.336], [1.268, 3.177, 17.21], [7.587, 4.808, 21.749], [8.739, 6.57, 20.09], [2.34, 1.308, 21.747], [10.118, 8.305, 21.945], [8.165, 8.527, 19.538], [1.302, 6.524, 16.38], [6.154, 5.756, 18.988], [6.543, 1.272, 19.874], [3.579, 3.092, 20.17], [4.868, 8.308, 21.946], [10.45, 10.054, 23.759], [2.743, 1.262, 19.533], [3.618, 5.953, 19.836], [4.808, 4.325, 18.98], [7.417, 8.531, 17.72], [4.434, 1.872, 16.591], [9.29, 4.225, 14.69], [4.86, 1.045, 18.681], [2.451, 2.795, 13.665], [0.453, 9.671, 16.15], [5.898, 2.4, 13.808], [9.258, 6.948, 15.933], [2.093, 8.573, 12.697], [3.159, 6.857, 17.72], [1.128, 6.03, 11.248], [6.541, 6.199, 16.181], [2.87, 4.465, 17.998], [7.888, 2.17, 15.989], [6.417, 9.724, 19.774], [3.708, 6.157, 15.569], [5.001, 10.327, 13.692], [9.569, 6.353, 13.972], [10.276, 1.842, 17.299]]}, "run_times": ["melt and quench of 2 cells with the learned potential PET-MAD, 64 runs (162 atoms): 2,057 to 6,083 s each on 4 vCPUs (AMD EPYC, Intel Xeon).", "r²SCAN relaxation in VASP, 128 runs (162 atoms): 1,213 to 7,098 s each on 16 vCPUs (AMD EPYC, Intel Xeon).", "HSE06 single point in VASP, 4 runs (162 atoms): 1,849 to 2,240 s each on 16 vCPUs (AMD EPYC, Intel Xeon)."]}